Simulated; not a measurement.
{"formula": "CaAl2", "space_group": "Fd-3m", "property": "relaxed structure and ground state", "method": {"name": "RPBE", "program": "dft", "in_general": "The crystal is relaxed with density functional theory in a plane-wave PAW code, using RPBE, a GGA functional, with spin. DFT starts from a learned potential's guess (PET-MAD or PET-OMat) where that lies near the starting structure, and from the starting structure too where the guess goes far. A few collinear magnetic orders are tried wherever a moment survives, and the relaxation keeps the starting symmetry unless such an order lowers it. All this is at 0 K, for perfectly ordered crystals, without zero-point energy, spin–orbit coupling, a Hubbard U or long-range dispersion forces."}, "structure": {"origin_choice": 2, "cell": {"a": 8.093}, "sites": [["Ca", "8a", 0.125, 0.125, 0.125], ["Al", "16d", 0.5, 0.5, 0.5]], "relaxed_in": "RPBE", "starting_structure": "a measured one from the Crystallography Open Database", "before_relaxation": {"space_group": "Fd-3m", "origin_choice": 2, "cell": {"a": 8.02}, "sites": [["Ca", "8a", 0.125, 0.125, 0.125], ["Al", "16d", 0.5, 0.5, 0.5]]}}, "values": {"volume_Å3_per_atom": 22.09, "density_g_per_cm3": 2.36, "formation_energy_eV_per_atom": -0.308, "band_gap_eV": 0.0, "magnetic_order": "none"}, "measured": ["Measured at an unlisted temperature: a = 8.020 Å (Zeitschrift für Kristallographie 100, 540, 1939; COD 1010450). Cells that old were often given in kX units, and so may be 0.2% too short. The relaxed volume is 2.8% larger."], "notes_on_the_results": {"notes": ["Relaxed CaAl₂: space group Fd-3m, 6 atoms in the primitive cell, 22.09 Å³ per atom, 2.36 g/cm³", "Neighbours: Ca has 12 Al at 3.36 Å and 4 Ca at 3.50 Å. Al has 6 Al at 2.86 Å and 6 Ca at 3.36 Å [icosahedron].", "Formation energy: −0.308 eV per atom, from fcc Ca (space group Fm-3m) and fcc Al (space group Fm-3m).", "Magnetism: no moments. No lower state came from starting with parallel or opposed spins.", "Band gap (RPBE): none, so it is a metal. The density of states at the Fermi level, averaged over about 0.1 eV, is 0.45 per eV per atom."]}, "run_times": {"this_calculation": ["RPBE single point, 9 runs: from 1 s (6 atoms, 6×6×6 k-mesh, light settings) to 16 s (12 atoms, 108 k-points, spin-polarised, light settings) on 4 vCPUs, summing to 41 s.", "RPBE relaxation (6 atoms, 7×7×7 k-mesh, 4 steps): 10 s on 4 vCPUs (Intel Xeon).", "RPBE single point with band energies (6 atoms, 7×7×7 k-mesh, bands at 72 k-points): 3 s on 4 vCPUs (AMD EPYC).", "Together these used 3.6 vCPU-minutes."]}}